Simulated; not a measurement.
{"formula": "SrRuTaO6", "space_group": "P312", "property": "electronic permittivity and Born charges", "method": {"name": "HSE06 perturbation theory, with the ions held, on the structure from r²SCAN, in its magnetic order and averaged over that order's domains", "program": "dft", "known_error": "In our tests of HSE06 on 15 magnetic insulators, beside four in which it gave no value or didn't finish, the electronic permittivity was typically 6% from the measured one, and no crystal's mean error was much over 10%, except in two compounds of Eu, whose values were 20 and 51% too high, but no tested crystal had a moment on a 4d or 5d metal."}, "notes": ["The indices and the reflectance, at normal incidence, hold well below the gap and above the vibrations, and the polarisability is by Clausius and Mossotti's relation. A single permittivity is a mean over directions, and the single index and the reflectance follow from the mean electronic permittivity. The principal indices are listed lowest first, and the birefringence is their spread.", "Tensors have x along a and y in the plane of a and b, and a Born tensor is that of the atom at its site's listed position, with a row for each direction of the field.", "The structure's stability wasn't tested in HSE06.", "The values leave out spin–orbit coupling.", "The remaining notes are on the crystal's structure and ground state.", "The magnetic orders were compared without spin–orbit coupling, which is strong on Ru, and can change which is lowest.", "r²SCAN can choose the wrong magnetic order, or give one to a crystal that really has none."], "caution": "The crystal's structure or ground state is in some doubt; see the notes after the results.", "values": {"electronic_permittivity": 4.43, "refractive_index": 2.11, "principal_refractive_indices": [1.777, 2.252, 2.252], "birefringence": 0.475, "reflectance_below_the_gap": 0.127, "electronic_polarisability_Å3_per_formula_unit": 16.2, "electronic_permittivity_tensor": [[5.07, 0, 0], [0, 5.07, 0], [0, 0, 3.16]], "born_charges_e": [{"site": "Sr", "mean": 2.84, "tensor": [[2.53, 0, 0], [0, 2.53, 0], [0, 0, 3.46]]}, {"site": "Ru", "mean": 5.44, "tensor": [[6.67, 0, 0], [0, 6.67, 0], [0, 0, 2.99]]}, {"site": "Ta", "mean": 6.32, "tensor": [[8.26, 0, 0], [0, 8.26, 0], [0, 0, 2.46]]}, {"site": "O", "mean": -2.43, "tensor": [[-3.51, -1.18, 0.33], [-1.3, -2.31, -0.58], [0.12, -0.6, -1.48]]}]}, "structure": {"cell": {"a": 5.239, "c": 5.355}, "sites": [["Sr", "1a", 0, 0, 0], ["Ru", "1d", "1/3", "2/3", 0.5], ["Ta", "1f", "2/3", "1/3", 0.5], ["O", "6l", 0.0046, 0.3794, 0.297]], "relaxed_in": "r²SCAN", "starting_structure": "a calculated one from the Alexandria database"}, "ground_state": {"method": "r²SCAN", "program": "dft", "energy_above_hull_meV_per_atom": 51, "magnetic_order": "antiferromagnetic"}, "notes_on_the_results": {"notes": ["The remaining notes are on the crystal's structure and ground state.", "A non-collinear magnetic order, of which none was calculated, is likely to be lower.", "Without a U, the gap in r²SCAN of a compound with moments on an open d shell can be several times too narrow."]}, "run_times": {"this_property": ["HSE06 single point (18 atoms, 24 k-points, spin-polarised): 51 s on 16 vCPUs (Intel Xeon).", "HSE06 DFPT permittivity and Born charges with their ground state (18 atoms, 24 k-points, further k-points of its own for the field's response, spin-polarised): 2.2 min on 32 vCPUs (AMD EPYC).", "Together these used 83 vCPU-minutes."]}}